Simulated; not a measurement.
{"formula": "RbGe3As3", "space_group": "Pnma", "property": "point defect", "of": {"defect": "Rb vacancy"}, "method": {"name": "r²SCAN+rVV10 supercell at one k-point, searched from several starting structures in PBEsol, corrected for its size, and set against HSE06's band edges", "program": "VASP 6.6.1, with our DFT code for the band edges and the permittivity, and pydefect 0.10.1 for the correction"}, "notes": ["Charges from +3 to −1 were calculated, in a supercell of 84 atoms whose images lie 10.0 Å apart. There, at one mean-value k-point, away from Γ, VASP relaxed eight defect structures with PBEsol, and then, with r²SCAN+rVV10, the best at each charge that the defect held. A relaxation stops, often at its first step in the second functional, once it is predicted to gain under 4 meV more in the first or 8 meV in the second, and that gain is counted. One that runs out of steps may have up to 50 meV left. The size correction (after Kumagai and Oba) uses a static permittivity of 9.3 to 14.5 by axis."], "caution": "The crystal's structure or ground state is in some doubt; see the notes after the results.", "structure": {"cell": {"a": 9.999, "b": 3.823, "c": 19.118}, "sites": [["Rb", "4c", 0.2265, 0.25, 0.0424], ["Ge", "4c", 0.0181, 0.25, 0.6336], ["Ge", "4c", 0.311, 0.25, 0.342], ["Ge", "4c", 0.4117, 0.25, 0.7446], ["As", "4c", 0.0409, 0.25, 0.8663], ["As", "4c", 0.1156, 0.25, 0.4164], ["As", "4c", 0.2406, 0.25, 0.2209]], "relaxed_in": "r²SCAN+rVV10", "starting_structure": "a calculated one from the Materials Project"}, "values": {"host_band_gap_eV": 1.22, "stable_charges": [0, -1], "transition_levels": [{"charges": "0/-1", "above_valence_band_eV": 0.06, "below_conduction_band_eV": 1.16, "kind": "shallow acceptor"}], "formation_energy_with_fermi_level_at_valence_band_top_eV": {"0": 0.69, "-1": 0.75}, "formation_energy_with_fermi_level_in_mid_gap_eV": 0.14, "growth_for_these_energies": {"favours_the_defect": "most", "chemical_potentials_from_elements_at_0_K_eV": {"Rb": -1.47}, "in_equilibrium_with": ["solid GeAs from the Materials Project"]}, "opposite_growth": {"chemical_potentials_from_elements_at_0_K_eV": {"Rb": -1.33}, "in_equilibrium_with": ["solid Rb₂Ge₃As₃ (structure by analogy)"], "adds_to_formation_energy_eV": 0.14}}, "ground_state": {"method": "r²SCAN+rVV10", "program": "our DFT code", "energy_above_hull_meV_per_atom": 0, "magnetic_order": "none"}, "notes_on_the_results": {"notes": ["Aligned by the mean electrostatic potential, HSE06's valence-band top lies 0.09 eV below r²SCAN+rVV10's, and its conduction-band bottom 0.19 eV above r²SCAN+rVV10's, whose gap is 0.94 eV with the supercell's settings. Unless it is said below, a deep level stays put while those edges move, so its depth changes by that edge's shift.", "The level (0/−1) is shallow: no deeper state of its hole was found by a search that began in PBEsol, and a hydrogen-like model with a calculated band mass of 0.65 free-electron masses binds it by roughly 0.06 eV.", "At a charge of −1, its 7 nearest As (at first 3.42 to 3.97 Å away) move by under 0.05 Å on average, its 2 nearest Ge (at first 3.64 Å away) move by under 0.05 Å on average, and its 2 nearest Rb (at first 3.82 Å away) move about 0.25 Å inwards.", "With the Fermi level less than 0.48 eV below the conduction-band bottom its energy is below zero, so it would form until it had pushed the Fermi level back.", "The remaining notes are on the crystal's structure and ground state.", "At its size, the gap in r²SCAN+rVV10 is typically 20 to 40% too narrow, by our tests, and can be under half the real one."], "on_the_method": {"known_error": "This sort of defect wasn't checked systematically, but donors' levels deeper than 0.1 eV were 0.4 eV from measured ones on average, and anion vacancies' 0.6 eV; formation energies were 0.5 eV off for Schottky and Frenkel pairs, nearly all in halides, and a like calculation of neutral oxygen vacancies was 0.8 eV off."}}, "run_times": {"this_property": ["Our DFT code, r²SCAN single point (28 atoms, 12 k-points): 31 s on 4 vCPUs (Intel Xeon Platinum 8488C).", "Our DFT code, r²SCAN single point (28 atoms, 72 k-points): 12 s on 16 vCPUs (AMD EPYC).", "Our DFT code, r²SCAN single point with band energies, 2 runs (28 atoms): 16 s (32 k-points, bands at 4 k-points) and 25 s (12 k-points, bands at 46 k-points) on 16 vCPUs (AMD EPYC).", "Our DFT code, r²SCAN single point with band energies, 2 runs (28 atoms, 12 k-points): 27 s (bands at 15 k-points) and 34 s (bands at 7 k-points) on 4 vCPUs (Intel Xeon 6975P-C).", "Our DFT code, HSE06 single point with band energies (28 atoms, 18 k-points, bands at 4 k-points): 6.1 min on 32 vCPUs (AMD EPYC).", "Our DFT code, r²SCAN DFPT Γ-point phonons, permittivity and Born charges with their ground state (28 atoms, 32 k-points, 216-point k-mesh for the density and further k-points of its own for the field's response): 5.0 min on 32 vCPUs (AMD EPYC).", "pydefect, finite-size charge corrections, 7 runs: 2 to 3 s each on 4 vCPUs (AMD EPYC), summing to 17 s.", "Its runs, timed or not, include those on the perfect crystal, and any on an element, but not those behind its hull of competing phases."]}}